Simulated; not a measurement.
{"material": "amorphous Al₂Hf₂O₇ on 4H-SiC", "family": "amorphous insulators on GaN and silicon carbide", "design": {"channel": "4H-SiC", "host": "Hf", "guest": "Al", "share": 0.5, "nitrogen": 0}, "what": "one periodic stack of amorphous Al₂Hf₂O₇ and 4H-SiC(0001), with two interfaces", "formula": "Al18Hf18C120H24O75Si120", "method": "Quenched from the melt with the learned potential PET-MAD, and partly relaxed in r²SCAN with the channel's inner planes held. The barriers use this stack's line-up, HSE06 edges for the channel, and dielectric-dependent PBE0 edges for the vibrating glass. The channel is two mirrored halves, whose backs are capped with hydrogen and face each other across a gap.", "check_against_measurements": {"summary": "Barriers for holes were compared with 18 photoemission values from three groups, mostly of simple oxides on GaN. A change of insulator within one group's values was 0.63 eV off, against 1.03 eV for predicting no change, but among the metal oxides alone it was hardly better than predicting no change. Barriers for electrons failed the same check (1.6 eV off, no better than no change), and oxynitrides, the interface's own dipole and the other properties are unchecked.", "properties": {"barrier for holes": {"bar": "missed, with an error in a change of 0.63 eV, where 0.5 was allowed and predicting no change gives 1.03", "least_change_taken_as_resolved": "0.65 eV"}}, "failed": {"barrier for electrons": "an error in a change of 1.63 eV, against a bar of 0.50 and 1.60 for predicting no change"}}, "known_limit": "Against 12 measured cases on GaN and SiC, ten of this method's conduction edges were within about 0.8 eV, as often high as low. MgO's was about 3 eV too low, and that of an oxide of Al and Ti 1.5 eV too high. So a change in the barrier for electrons between insulators was no better than predicting none.", "caveats": ["By our own rule, a cell is partly crystallised if its cations' strongest Bragg peak is over half a perfect crystal's. Glassy ones have 0.15 to 0.4 of it, and some lie between.", "The hybrid's gaps of these glasses can miss those of real films by about 2 eV either way. Silica's is 9.9 eV against a measured 8.9 (Afanas'ev and Stesmans, 2000), and MgO's barriers on GaN are 2.3 eV for holes and 0.1 for electrons, against a measured 1.2 and 2.8 (Supardan and colleagues, 2019)."], "against_photoemission": "In this design's mean, the insulator's conduction edge over the channel's valence edge is within 0.1 eV of one group's measured value, and the barrier for holes is 0.73 eV above one group's measured value.", "quench_ps": 13.8, "partly_crystallised": false, "strongest_bragg_peak_of_the_cations": 0.338, "barriers_ev": {"electrons": 1.207, "holes": 2.298}, "r2scan_gap_at_one_k_point_ev": 3.126, "largest_force_left_ev_angstrom": 0.081, "structure_from_learned_potential": {"lattice_angstrom": [[9.228, 5.328, 0.0], [-9.228, 5.328, 0.0], [0.0, 0.0, 44.354]], "sites_fractional": [["Si", 0.0024, 0.5037, 0.6186], ["Si", 0.1643, 0.838, 0.6191], ["Si", 0.0004, 0.0062, 0.6182], ["Si", 0.1644, 0.3356, 0.619], ["Si", 0.3297, 0.6674, 0.6172], ["Si", 0.3333, 0.1713, 0.6174], ["Si", 0.5042, 0.5055, 0.6175], ["Si", 0.6652, 0.8393, 0.6165], ["Si", 0.4966, 0.0062, 0.617], ["Si", 0.6671, 0.3401, 0.6188], ["Si", 0.8358, 0.6737, 0.6175], ["Si", 0.8367, 0.1723, 0.6181], ["C", 0.1665, 0.672, 0.6039], ["C", 0.3305, 0.0028, 0.6035], ["C", 0.166, 0.1711, 0.6042], ["C", 0.3336, 0.5011, 0.6043], ["C", 0.4969, 0.8371, 0.6036], ["C", 0.5014, 0.338, 0.6036], ["C", 0.6687, 0.6727, 0.6034], ["C", 0.8337, 0.0043, 0.6037], ["C", 0.6681, 0.1723, 0.6046], ["C", 0.8344, 0.5049, 0.6046], ["C", 0.9998, 0.839, 0.6037], ["C", 0.0007, 0.3365, 0.6035], ["Si", 0.1666, 0.6678, 0.5614], ["Si", 0.3325, 0.9999, 0.5611], ["Si", 0.1663, 0.1675, 0.5614], ["Si", 0.3329, 0.4995, 0.5613], ["Si", 0.499, 0.8339, 0.561], ["Si", 0.5003, 0.3341, 0.5611], ["Si", 0.6672, 0.6676, 0.5609], ["Si", 0.8337, 0.0008, 0.5611], ["Si", 0.6672, 0.1681, 0.5615], ["Si", 0.8335, 0.5007, 0.5615], ["Si", 1.0, 0.8343, 0.5612], ["Si", 0.0001, 0.3337, 0.5612], ["C", 0.1667, 0.5, 0.547], ["C", 0.3333, 0.8333, 0.547], ["C", 0.1667, 1.0, 0.547], ["C", 0.3333, 0.3333, 0.547], ["C", 0.5, 0.6667, 0.547], ["C", 0.5, 0.1667, 0.547], ["C", 0.6667, 0.5, 0.547], ["C", 0.8333, 0.8333, 0.547], ["C", 0.6667, 1.0, 0.547], ["C", 0.8333, 0.3333, 0.547], ["C", 0.0, 0.6667, 0.547], ["C", 0.0, 0.1667, 0.547], ["Si", 0.1667, 0.5, 0.5043], ["Si", 0.3333, 0.8333, 0.5043], ["Si", 0.1667, 1.0, 0.5043], ["Si", 0.3333, 0.3333, 0.5043], ["Si", 0.5, 0.6667, 0.5043], ["Si", 0.5, 0.1667, 0.5043], ["Si", 0.6667, 0.5, 0.5043], ["Si", 0.8333, 0.8333, 0.5043], ["Si", 0.6667, 1.0, 0.5043], ["Si", 0.8333, 0.3333, 0.5043], ["Si", 0.0, 0.6667, 0.5043], ["Si", 0.0, 0.1667, 0.5043], ["C", 0.1667, 0.6667, 0.4901], ["C", 0.3333, 0.0, 0.4901], ["C", 0.1667, 0.1667, 0.4901], ["C", 0.3333, 0.5, 0.4901], ["C", 0.5, 0.8333, 0.4901], ["C", 0.5, 0.3333, 0.4901], ["C", 0.6667, 0.6667, 0.4901], ["C", 0.8333, 0.0, 0.4901], ["C", 0.6667, 0.1667, 0.4901], ["C", 0.8333, 0.5, 0.4901], ["C", 0.0, 0.8333, 0.4901], ["C", 0.0, 0.3333, 0.4901], ["Si", 0.1667, 0.6667, 0.4475], ["Si", 0.3333, 0.0, 0.4475], ["Si", 0.1667, 0.1667, 0.4475], ["Si", 0.3333, 0.5, 0.4475], ["Si", 0.5, 0.8333, 0.4475], ["Si", 0.5, 0.3333, 0.4475], ["Si", 0.6667, 0.6667, 0.4475], ["Si", 0.8333, 0.0, 0.4475], ["Si", 0.6667, 0.1667, 0.4475], ["Si", 0.8333, 0.5, 0.4475], ["Si", 0.0, 0.8333, 0.4475], ["Si", 0.0, 0.3333, 0.4475], ["C", 1.0, 0.5, 0.4335], ["C", 0.1667, 0.8333, 0.4335], ["C", 0.0, 0.0, 0.4335], ["C", 0.1667, 0.3333, 0.4335], ["C", 0.3333, 0.6667, 0.4335], ["C", 0.3333, 0.1667, 0.4335], ["C", 0.5, 0.5, 0.4335], ["C", 0.6667, 0.8333, 0.4335], ["C", 0.5, 1.0, 0.4335], ["C", 0.6667, 0.3333, 0.4335], ["C", 0.8333, 0.6667, 0.4335], ["C", 0.8333, 0.1667, 0.4335], ["Si", 1.0, 0.5, 0.3908], ["Si", 0.1667, 0.8333, 0.3908], ["Si", 0.0, 0.0, 0.3908], ["Si", 0.1667, 0.3333, 0.3908], ["Si", 0.3333, 0.6667, 0.3908], ["Si", 0.3333, 0.1667, 0.3908], ["Si", 0.5, 0.5, 0.3908], ["Si", 0.6667, 0.8333, 0.3908], ["Si", 0.5, 1.0, 0.3908], ["Si", 0.6667, 0.3333, 0.3908], ["Si", 0.8333, 0.6667, 0.3908], ["Si", 0.8333, 0.1667, 0.3908], ["C", 0.1667, 0.6667, 0.3766], ["C", 0.3333, 0.0, 0.3766], ["C", 0.1667, 0.1667, 0.3766], ["C", 0.3333, 0.5, 0.3766], ["C", 0.5, 0.8333, 0.3766], ["C", 0.5, 0.3333, 0.3766], ["C", 0.6667, 0.6667, 0.3766], ["C", 0.8333, 0.0, 0.3766], ["C", 0.6667, 0.1667, 0.3766], ["C", 0.8333, 0.5, 0.3766], ["C", 0.0, 0.8333, 0.3766], ["C", 0.0, 0.3333, 0.3766], ["H", 0.1667, 0.6667, 0.3524], ["H", 0.3333, 0.0, 0.3524], ["H", 0.1667, 0.1667, 0.3524], ["H", 0.3333, 0.5, 0.3524], ["H", 0.5, 0.8333, 0.3524], ["H", 0.5, 0.3333, 0.3524], ["H", 0.6667, 0.6667, 0.3524], ["H", 0.8333, 0.0, 0.3524], ["H", 0.6667, 0.1667, 0.3524], ["H", 0.8333, 0.5, 0.3524], ["H", 0.0, 0.8333, 0.3524], ["H", 0.0, 0.3333, 0.3524], ["Si", 0.9977, 0.4962, 0.9999], ["Si", 0.1656, 0.8315, 0.0003], ["Si", 0.9996, 0.9945, 0.9977], ["Si", 0.1656, 0.3328, 0.0001], ["Si", 0.333, 0.6668, 0.0003], ["Si", 0.3356, 0.1676, 0.9993], ["Si", 0.5016, 0.5035, 0.9997], ["Si", 0.6686, 0.8368, 0.9996], ["Si", 0.4953, 0.9964, 0.9992], ["Si", 0.6678, 0.3375, 0.0013], ["Si", 0.8331, 0.6639, 0.0017], ["Si", 0.8364, 0.1692, 0.0001], ["C", 0.1657, 0.6648, 0.0139], ["C", 0.3325, 0.9994, 0.014], ["C", 0.1658, 0.1642, 0.0125], ["C", 0.3344, 0.5003, 0.0138], ["C", 0.5, 0.8337, 0.014], ["C", 0.5006, 0.3365, 0.014], ["C", 0.6672, 0.6685, 0.0138], ["C", 0.8367, 0.0019, 0.0133], ["C", 0.6647, 0.166, 0.013], ["C", 0.8337, 0.4995, 0.0155], ["C", 0.9995, 0.8315, 0.0142], ["C", 0.0008, 0.3325, 0.0148], ["Si", 0.1664, 0.6663, 0.0566], ["Si", 0.3333, 0.9999, 0.0566], ["Si", 0.166, 0.1657, 0.056], ["Si", 0.3337, 0.5001, 0.0567], ["Si", 0.5, 0.8336, 0.0566], ["Si", 0.5, 0.3341, 0.0568], ["Si", 0.6664, 0.6669, 0.0567], ["Si", 0.8345, 0.0006, 0.0563], ["Si", 0.6661, 0.1663, 0.0564], ["Si", 0.8336, 0.4999, 0.0574], ["Si", 0.0001, 0.8333, 0.0568], ["Si", 0.0001, 0.333, 0.057], ["C", 0.1667, 0.5, 0.0708], ["C", 0.3333, 0.8333, 0.0708], ["C", 0.1667, 1.0, 0.0708], ["C", 0.3333, 0.3333, 0.0708], ["C", 0.5, 0.6667, 0.0708], ["C", 0.5, 0.1667, 0.0708], ["C", 0.6667, 0.5, 0.0708], ["C", 0.8333, 0.8333, 0.0708], ["C", 0.6667, 1.0, 0.0708], ["C", 0.8333, 0.3333, 0.0708], ["C", 0.0, 0.6667, 0.0708], ["C", 0.0, 0.1667, 0.0708], ["Si", 0.1667, 0.5, 0.1135], ["Si", 0.3333, 0.8333, 0.1135], ["Si", 0.1667, 1.0, 0.1135], ["Si", 0.3333, 0.3333, 0.1135], ["Si", 0.5, 0.6667, 0.1135], ["Si", 0.5, 0.1667, 0.1135], ["Si", 0.6667, 0.5, 0.1135], ["Si", 0.8333, 0.8333, 0.1135], ["Si", 0.6667, 1.0, 0.1135], ["Si", 0.8333, 0.3333, 0.1135], ["Si", 0.0, 0.6667, 0.1135], ["Si", 0.0, 0.1667, 0.1135], ["C", 0.1667, 0.6667, 0.1278], ["C", 0.3333, 0.0, 0.1278], ["C", 0.1667, 0.1667, 0.1278], ["C", 0.3333, 0.5, 0.1278], ["C", 0.5, 0.8333, 0.1278], ["C", 0.5, 0.3333, 0.1278], ["C", 0.6667, 0.6667, 0.1278], ["C", 0.8333, 0.0, 0.1278], ["C", 0.6667, 0.1667, 0.1278], ["C", 0.8333, 0.5, 0.1278], ["C", 0.0, 0.8333, 0.1278], ["C", 0.0, 0.3333, 0.1278], ["Si", 0.1667, 0.6667, 0.1703], ["Si", 0.3333, 0.0, 0.1703], ["Si", 0.1667, 0.1667, 0.1703], ["Si", 0.3333, 0.5, 0.1703], ["Si", 0.5, 0.8333, 0.1703], ["Si", 0.5, 0.3333, 0.1703], ["Si", 0.6667, 0.6667, 0.1703], ["Si", 0.8333, 0.0, 0.1703], ["Si", 0.6667, 0.1667, 0.1703], ["Si", 0.8333, 0.5, 0.1703], ["Si", 0.0, 0.8333, 0.1703], ["Si", 0.0, 0.3333, 0.1703], ["C", 1.0, 0.5, 0.1844], ["C", 0.1667, 0.8333, 0.1844], ["C", 0.0, 0.0, 0.1844], ["C", 0.1667, 0.3333, 0.1844], ["C", 0.3333, 0.6667, 0.1844], ["C", 0.3333, 0.1667, 0.1844], ["C", 0.5, 0.5, 0.1844], ["C", 0.6667, 0.8333, 0.1844], ["C", 0.5, 1.0, 0.1844], ["C", 0.6667, 0.3333, 0.1844], ["C", 0.8333, 0.6667, 0.1844], ["C", 0.8333, 0.1667, 0.1844], ["Si", 1.0, 0.5, 0.2271], ["Si", 0.1667, 0.8333, 0.2271], ["Si", 0.0, 0.0, 0.2271], ["Si", 0.1667, 0.3333, 0.2271], ["Si", 0.3333, 0.6667, 0.2271], ["Si", 0.3333, 0.1667, 0.2271], ["Si", 0.5, 0.5, 0.2271], ["Si", 0.6667, 0.8333, 0.2271], ["Si", 0.5, 1.0, 0.2271], ["Si", 0.6667, 0.3333, 0.2271], ["Si", 0.8333, 0.6667, 0.2271], ["Si", 0.8333, 0.1667, 0.2271], ["C", 0.1667, 0.6667, 0.2413], ["C", 0.3333, 0.0, 0.2413], ["C", 0.1667, 0.1667, 0.2413], ["C", 0.3333, 0.5, 0.2413], ["C", 0.5, 0.8333, 0.2413], ["C", 0.5, 0.3333, 0.2413], ["C", 0.6667, 0.6667, 0.2413], ["C", 0.8333, 0.0, 0.2413], ["C", 0.6667, 0.1667, 0.2413], ["C", 0.8333, 0.5, 0.2413], ["C", 0.0, 0.8333, 0.2413], ["C", 0.0, 0.3333, 0.2413], ["H", 0.1667, 0.6667, 0.2654], ["H", 0.3333, 0.0, 0.2654], ["H", 0.1667, 0.1667, 0.2654], ["H", 0.3333, 0.5, 0.2654], ["H", 0.5, 0.8333, 0.2654], ["H", 0.5, 0.3333, 0.2654], ["H", 0.6667, 0.6667, 0.2654], ["H", 0.8333, 0.0, 0.2654], ["H", 0.6667, 0.1667, 0.2654], ["H", 0.8333, 0.5, 0.2654], ["H", 0.0, 0.8333, 0.2654], ["H", 0.0, 0.3333, 0.2654], ["O", 0.589, 0.0602, 0.8526], ["O", 0.7611, 0.6588, 0.9124], ["O", 0.7775, 0.0007, 0.8954], ["O", 0.3402, 0.1743, 0.6535], ["Hf", 0.9761, 0.8058, 0.9333], ["O", 0.6772, 0.356, 0.9635], ["Al", 0.1732, 0.1649, 0.7516], ["Hf", 0.2891, 0.2885, 0.8592], ["O", 0.3229, 0.6467, 0.6543], ["O", 0.206, 0.1928, 0.7092], ["O", 0.6712, 0.1786, 0.9231], ["Al", 0.1556, 0.5007, 0.6772], ["O", 0.6269, 0.1587, 0.7048], ["O", 0.006, 0.1517, 0.7431], ["O", 0.9011, 0.5112, 0.7824], ["Hf", 0.4525, 0.1556, 0.6871], ["Al", 0.8011, 0.853, 0.7232], ["O", 0.4309, 0.6577, 0.8529], ["O", 0.9134, 0.376, 0.843], ["Hf", 0.702, 0.5175, 0.686], ["O", 0.0865, 0.618, 0.8644], ["Al", 0.9077, 0.4758, 0.8747], ["O", 0.4305, 0.8014, 0.7611], ["O", 0.3318, 0.6657, 0.963], ["O", 0.4987, 0.8402, 0.7021], ["O", 0.6718, 0.1649, 0.7895], ["Al", 0.8275, 0.3373, 0.9428], ["O", 0.3366, 0.8181, 0.8678], ["O", 0.5099, 0.3596, 0.705], ["O", 0.3229, 0.364, 0.8143], ["Al", 0.2225, 0.9979, 0.8107], ["O", 0.1714, 0.3439, 0.9633], ["O", 0.3309, 0.3449, 0.7544], ["O", 0.5094, 0.5123, 0.9612], ["Hf", 0.9945, 0.5116, 0.735], ["O", 0.8451, 0.6865, 0.6557], ["O", 0.7424, 0.8123, 0.8576], ["O", 0.6629, 0.679, 0.7074], ["O", 0.4875, 0.604, 0.791], ["Al", 0.0034, 0.8522, 0.6733], ["O", 0.1472, 0.844, 0.6556], ["O", 0.1619, 0.8256, 0.9632], ["O", 0.3557, 0.1757, 0.9632], ["O", 0.844, 0.3053, 0.7497], ["O", 0.5859, 0.8887, 0.8122], ["Al", 0.5516, 0.036, 0.8145], ["Al", 0.73, 0.3439, 0.7764], ["O", 0.3372, 0.0062, 0.9075], ["Al", 0.3416, 0.5426, 0.8209], ["O", 0.1585, 0.7176, 0.7582], ["Al", 0.0093, 0.282, 0.8386], ["Hf", 0.6867, 0.6068, 0.8697], ["O", 0.8333, 0.1793, 0.9628], ["O", 0.9622, 0.2112, 0.8023], ["O", 0.8143, 0.0101, 0.7047], ["Hf", 0.841, 0.1308, 0.7686], ["Hf", 0.6838, 0.0005, 0.9339], ["O", 0.5573, 0.3766, 0.9147], ["Al", 0.9031, 0.9756, 0.8742], ["Al", 0.2938, 0.7776, 0.7868], ["O", 0.1906, 0.4295, 0.8503], ["Hf", 0.3158, 0.8134, 0.7233], ["O", 0.5007, 0.4391, 0.8592], ["Al", 0.5729, 0.7884, 0.7799], ["Al", 0.4545, 0.4186, 0.7848], ["O", 0.8466, 0.5311, 0.7146], ["Hf", 0.1909, 0.8823, 0.8733], ["Hf", 0.3156, 0.47, 0.9347], ["O", 0.0018, 0.0066, 0.6559], ["O", 0.3215, 0.9927, 0.713], ["O", 0.498, 0.0224, 0.6542], ["O", 0.5309, 0.5285, 0.6545], ["O", 0.9588, 0.861, 0.7103], ["O", 0.1628, 0.6365, 0.7042], ["O", 0.6624, 0.3533, 0.656], ["O", 0.9764, 0.4742, 0.9642], ["O", 0.8331, 0.5663, 0.8512], ["Hf", 0.4852, 0.1808, 0.9301], ["O", 0.2219, 0.6218, 0.8098], ["O", 0.4826, 0.9834, 0.9614], ["Hf", 0.3068, 0.7988, 0.9312], ["O", 0.6744, 0.8527, 0.9632], ["O", 0.8411, 0.1627, 0.6554], ["O", 0.8252, 0.6505, 0.9642], ["O", 0.5941, 0.3845, 0.7805], ["Hf", 0.5691, 0.8774, 0.8655], ["Hf", 0.4999, 0.6722, 0.6811], ["O", 0.3326, 0.5095, 0.702], ["O", 0.6486, 0.8436, 0.6534], ["O", 0.101, 0.8178, 0.8255], ["O", 0.009, 0.9096, 0.8917], ["O", 0.3645, 0.9564, 0.8022], ["O", 0.9935, 0.9648, 0.9609], ["O", 0.7372, 0.8869, 0.7591], ["O", 0.1513, 0.3354, 0.6564], ["O", 0.2616, 0.0836, 0.8475], ["O", 0.0266, 0.1457, 0.8578], ["Al", 0.2551, 0.6173, 0.8697], ["O", 0.5064, 0.8573, 0.9111], ["Hf", 0.0082, 0.5995, 0.8204], ["Hf", 0.6627, 0.0289, 0.6814], ["Hf", 0.0183, 0.1787, 0.6925], ["O", 0.1776, 0.0606, 0.7799], ["O", 0.8638, 0.443, 0.9108], ["O", 0.0176, 0.5027, 0.6543], ["O", 0.2626, 0.5965, 0.9095], ["Al", 0.3554, 0.3695, 0.7153], ["Al", 0.6688, 0.5133, 0.9406], ["O", 0.0341, 0.3664, 0.7056], ["O", 0.277, 0.3339, 0.9024], ["O", 0.113, 0.7562, 0.9115]]}, "structure_after_r2scan": {"lattice_angstrom": [[9.228, 5.328, 0.0], [-9.228, 5.328, 0.0], [0.0, 0.0, 44.354]], "sites_fractional": [["Si", 0.0021, 0.5009, 0.6188], ["Si", 0.1642, 0.8354, 0.6189], ["Si", 0.9998, 0.0032, 0.6179], ["Si", 0.1638, 0.3325, 0.6188], ["Si", 0.3292, 0.6643, 0.6173], ["Si", 0.3333, 0.1688, 0.6173], ["Si", 0.5037, 0.5026, 0.6174], ["Si", 0.6644, 0.8364, 0.6168], ["Si", 0.4958, 0.0035, 0.6171], ["Si", 0.6668, 0.3373, 0.6186], ["Si", 0.8351, 0.6706, 0.6175], ["Si", 0.8356, 0.169, 0.6183], ["C", 0.1662, 0.6695, 0.604], ["C", 0.3303, 0.0007, 0.6034], ["C", 0.1658, 0.1684, 0.6041], ["C", 0.3332, 0.4987, 0.6042], ["C", 0.4962, 0.8346, 0.6039], ["C", 0.5009, 0.3357, 0.6035], ["C", 0.6683, 0.6705, 0.6035], ["C", 0.833, 0.0017, 0.6038], ["C", 0.6676, 0.1696, 0.6047], ["C", 0.8345, 0.5026, 0.6047], ["C", 0.9993, 0.8364, 0.6036], ["C", 0.9997, 0.3338, 0.6036], ["Si", 0.1666, 0.6675, 0.5614], ["Si", 0.3324, 0.9995, 0.5611], ["Si", 0.1663, 0.1671, 0.5613], ["Si", 0.3329, 0.499, 0.5614], ["Si", 0.4987, 0.8334, 0.5611], ["Si", 0.5002, 0.3338, 0.5611], ["Si", 0.6673, 0.6674, 0.561], ["Si", 0.8335, 0.0003, 0.5611], ["Si", 0.6672, 0.1676, 0.5615], ["Si", 0.8336, 0.5003, 0.5616], ["Si", 0.9998, 0.8338, 0.5611], ["Si", 0.9998, 0.3332, 0.5613], ["C", 0.1667, 0.5, 0.547], ["C", 0.3333, 0.8333, 0.547], ["C", 0.1667, 1.0, 0.547], ["C", 0.3333, 0.3333, 0.547], ["C", 0.5, 0.6667, 0.547], ["C", 0.5, 0.1667, 0.547], ["C", 0.6667, 0.5, 0.547], ["C", 0.8333, 0.8333, 0.547], ["C", 0.6667, 1.0, 0.547], ["C", 0.8333, 0.3333, 0.547], ["C", 0.0, 0.6667, 0.547], ["C", 0.0, 0.1667, 0.547], ["Si", 0.1667, 0.5, 0.5043], ["Si", 0.3333, 0.8333, 0.5043], ["Si", 0.1667, 1.0, 0.5043], ["Si", 0.3333, 0.3333, 0.5043], ["Si", 0.5, 0.6667, 0.5043], ["Si", 0.5, 0.1667, 0.5043], ["Si", 0.6667, 0.5, 0.5043], ["Si", 0.8333, 0.8333, 0.5043], ["Si", 0.6667, 1.0, 0.5043], ["Si", 0.8333, 0.3333, 0.5043], ["Si", 0.0, 0.6667, 0.5043], ["Si", 0.0, 0.1667, 0.5043], ["C", 0.1667, 0.6667, 0.4901], ["C", 0.3333, 0.0, 0.4901], ["C", 0.1667, 0.1667, 0.4901], ["C", 0.3333, 0.5, 0.4901], ["C", 0.5, 0.8333, 0.4901], ["C", 0.5, 0.3333, 0.4901], ["C", 0.6667, 0.6667, 0.4901], ["C", 0.8333, 0.0, 0.4901], ["C", 0.6667, 0.1667, 0.4901], ["C", 0.8333, 0.5, 0.4901], ["C", 0.0, 0.8333, 0.4901], ["C", 0.0, 0.3333, 0.4901], ["Si", 0.1667, 0.6667, 0.4475], ["Si", 0.3333, 0.0, 0.4475], ["Si", 0.1667, 0.1667, 0.4475], ["Si", 0.3333, 0.5, 0.4475], ["Si", 0.5, 0.8333, 0.4475], ["Si", 0.5, 0.3333, 0.4475], ["Si", 0.6667, 0.6667, 0.4475], ["Si", 0.8333, 0.0, 0.4475], ["Si", 0.6667, 0.1667, 0.4475], ["Si", 0.8333, 0.5, 0.4475], ["Si", 0.0, 0.8333, 0.4475], ["Si", 0.0, 0.3333, 0.4475], ["C", 1.0, 0.5, 0.4335], ["C", 0.1667, 0.8333, 0.4335], ["C", 0.0, 0.0, 0.4335], ["C", 0.1667, 0.3333, 0.4335], ["C", 0.3333, 0.6667, 0.4335], ["C", 0.3333, 0.1667, 0.4335], ["C", 0.5, 0.5, 0.4335], ["C", 0.6667, 0.8333, 0.4335], ["C", 0.5, 1.0, 0.4335], ["C", 0.6667, 0.3333, 0.4335], ["C", 0.8333, 0.6667, 0.4335], ["C", 0.8333, 0.1667, 0.4335], ["Si", 1.0, 0.5, 0.3908], ["Si", 0.1667, 0.8333, 0.3908], ["Si", 0.0, 0.0, 0.3908], ["Si", 0.1667, 0.3333, 0.3908], ["Si", 0.3333, 0.6667, 0.3908], ["Si", 0.3333, 0.1667, 0.3908], ["Si", 0.5, 0.5, 0.3908], ["Si", 0.6667, 0.8333, 0.3908], ["Si", 0.5, 1.0, 0.3908], ["Si", 0.6667, 0.3333, 0.3908], ["Si", 0.8333, 0.6667, 0.3908], ["Si", 0.8333, 0.1667, 0.3908], ["C", 0.1667, 0.6667, 0.3766], ["C", 0.3333, 0.0, 0.3766], ["C", 0.1667, 0.1667, 0.3766], ["C", 0.3333, 0.5, 0.3766], ["C", 0.5, 0.8333, 0.3766], ["C", 0.5, 0.3333, 0.3766], ["C", 0.6667, 0.6667, 0.3766], ["C", 0.8333, 0.0, 0.3766], ["C", 0.6667, 0.1667, 0.3766], ["C", 0.8333, 0.5, 0.3766], ["C", 0.0, 0.8333, 0.3766], ["C", 0.0, 0.3333, 0.3766], ["H", 0.1667, 0.6667, 0.3524], ["H", 0.3333, 0.0, 0.3524], ["H", 0.1667, 0.1667, 0.3524], ["H", 0.3333, 0.5, 0.3524], ["H", 0.5, 0.8333, 0.3524], ["H", 0.5, 0.3333, 0.3524], ["H", 0.6667, 0.6667, 0.3524], ["H", 0.8333, 0.0, 0.3524], ["H", 0.6667, 0.1667, 0.3524], ["H", 0.8333, 0.5, 0.3524], ["H", 0.0, 0.8333, 0.3524], ["H", 0.0, 0.3333, 0.3524], ["Si", 0.9965, 0.4937, 0.0001], ["Si", 0.1656, 0.8291, 0.0003], ["Si", 0.9998, 0.9922, 0.9977], ["Si", 0.165, 0.3298, 0.0], ["Si", 0.3322, 0.6634, 0.0004], ["Si", 0.3365, 0.1658, 0.9989], ["Si", 0.5015, 0.5011, 1.0], ["Si", 0.6681, 0.8344, 0.9998], ["Si", 0.4943, 0.9928, 0.9989], ["Si", 0.6679, 0.3357, 0.0012], ["Si", 0.8339, 0.6627, 0.0024], ["Si", 0.8356, 0.1661, 0.0001], ["C", 0.1652, 0.6625, 0.0139], ["C", 0.3324, 0.9978, 0.0137], ["C", 0.1665, 0.1623, 0.0123], ["C", 0.3337, 0.4975, 0.0138], ["C", 0.4994, 0.8309, 0.014], ["C", 0.5006, 0.3342, 0.014], ["C", 0.6669, 0.6667, 0.014], ["C", 0.8365, 0.9996, 0.0133], ["C", 0.6643, 0.1638, 0.0126], ["C", 0.8332, 0.4974, 0.0158], ["C", 0.0002, 0.83, 0.0145], ["C", 0.0004, 0.3301, 0.0147], ["Si", 0.1661, 0.6657, 0.0566], ["Si", 0.3332, 0.9996, 0.0564], ["Si", 0.1661, 0.1652, 0.0559], ["Si", 0.3336, 0.4996, 0.0566], ["Si", 0.4998, 0.8331, 0.0566], ["Si", 0.5, 0.3337, 0.0567], ["Si", 0.6662, 0.6666, 0.0568], ["Si", 0.8346, 0.0003, 0.0562], ["Si", 0.6658, 0.1658, 0.0562], ["Si", 0.8334, 0.4995, 0.0575], ["Si", 0.0003, 0.8331, 0.0568], ["Si", 0.0001, 0.3325, 0.0569], ["C", 0.1667, 0.5, 0.0708], ["C", 0.3333, 0.8333, 0.0708], ["C", 0.1667, 1.0, 0.0708], ["C", 0.3333, 0.3333, 0.0708], ["C", 0.5, 0.6667, 0.0708], ["C", 0.5, 0.1667, 0.0708], ["C", 0.6667, 0.5, 0.0708], ["C", 0.8333, 0.8333, 0.0708], ["C", 0.6667, 1.0, 0.0708], ["C", 0.8333, 0.3333, 0.0708], ["C", 0.0, 0.6667, 0.0708], ["C", 0.0, 0.1667, 0.0708], ["Si", 0.1667, 0.5, 0.1135], ["Si", 0.3333, 0.8333, 0.1135], ["Si", 0.1667, 1.0, 0.1135], ["Si", 0.3333, 0.3333, 0.1135], ["Si", 0.5, 0.6667, 0.1135], ["Si", 0.5, 0.1667, 0.1135], ["Si", 0.6667, 0.5, 0.1135], ["Si", 0.8333, 0.8333, 0.1135], ["Si", 0.6667, 1.0, 0.1135], ["Si", 0.8333, 0.3333, 0.1135], ["Si", 0.0, 0.6667, 0.1135], ["Si", 0.0, 0.1667, 0.1135], ["C", 0.1667, 0.6667, 0.1278], ["C", 0.3333, 0.0, 0.1278], ["C", 0.1667, 0.1667, 0.1278], ["C", 0.3333, 0.5, 0.1278], ["C", 0.5, 0.8333, 0.1278], ["C", 0.5, 0.3333, 0.1278], ["C", 0.6667, 0.6667, 0.1278], ["C", 0.8333, 0.0, 0.1278], ["C", 0.6667, 0.1667, 0.1278], ["C", 0.8333, 0.5, 0.1278], ["C", 0.0, 0.8333, 0.1278], ["C", 0.0, 0.3333, 0.1278], ["Si", 0.1667, 0.6667, 0.1703], ["Si", 0.3333, 0.0, 0.1703], ["Si", 0.1667, 0.1667, 0.1703], ["Si", 0.3333, 0.5, 0.1703], ["Si", 0.5, 0.8333, 0.1703], ["Si", 0.5, 0.3333, 0.1703], ["Si", 0.6667, 0.6667, 0.1703], ["Si", 0.8333, 0.0, 0.1703], ["Si", 0.6667, 0.1667, 0.1703], ["Si", 0.8333, 0.5, 0.1703], ["Si", 0.0, 0.8333, 0.1703], ["Si", 0.0, 0.3333, 0.1703], ["C", 1.0, 0.5, 0.1844], ["C", 0.1667, 0.8333, 0.1844], ["C", 0.0, 0.0, 0.1844], ["C", 0.1667, 0.3333, 0.1844], ["C", 0.3333, 0.6667, 0.1844], ["C", 0.3333, 0.1667, 0.1844], ["C", 0.5, 0.5, 0.1844], ["C", 0.6667, 0.8333, 0.1844], ["C", 0.5, 1.0, 0.1844], ["C", 0.6667, 0.3333, 0.1844], ["C", 0.8333, 0.6667, 0.1844], ["C", 0.8333, 0.1667, 0.1844], ["Si", 1.0, 0.5, 0.2271], ["Si", 0.1667, 0.8333, 0.2271], ["Si", 0.0, 0.0, 0.2271], ["Si", 0.1667, 0.3333, 0.2271], ["Si", 0.3333, 0.6667, 0.2271], ["Si", 0.3333, 0.1667, 0.2271], ["Si", 0.5, 0.5, 0.2271], ["Si", 0.6667, 0.8333, 0.2271], ["Si", 0.5, 1.0, 0.2271], ["Si", 0.6667, 0.3333, 0.2271], ["Si", 0.8333, 0.6667, 0.2271], ["Si", 0.8333, 0.1667, 0.2271], ["C", 0.1667, 0.6667, 0.2413], ["C", 0.3333, 0.0, 0.2413], ["C", 0.1667, 0.1667, 0.2413], ["C", 0.3333, 0.5, 0.2413], ["C", 0.5, 0.8333, 0.2413], ["C", 0.5, 0.3333, 0.2413], ["C", 0.6667, 0.6667, 0.2413], ["C", 0.8333, 0.0, 0.2413], ["C", 0.6667, 0.1667, 0.2413], ["C", 0.8333, 0.5, 0.2413], ["C", 0.0, 0.8333, 0.2413], ["C", 0.0, 0.3333, 0.2413], ["H", 0.1667, 0.6667, 0.2654], ["H", 0.3333, 0.0, 0.2654], ["H", 0.1667, 0.1667, 0.2654], ["H", 0.3333, 0.5, 0.2654], ["H", 0.5, 0.8333, 0.2654], ["H", 0.5, 0.3333, 0.2654], ["H", 0.6667, 0.6667, 0.2654], ["H", 0.8333, 0.0, 0.2654], ["H", 0.6667, 0.1667, 0.2654], ["H", 0.8333, 0.5, 0.2654], ["H", 0.0, 0.8333, 0.2654], ["H", 0.0, 0.3333, 0.2654], ["O", 0.5916, 0.0413, 0.8524], ["O", 0.7723, 0.6547, 0.9137], ["O", 0.7742, 0.9853, 0.8958], ["O", 0.3393, 0.17, 0.6535], ["Hf", 0.9821, 0.802, 0.934], ["O", 0.6775, 0.3556, 0.9631], ["Al", 0.1747, 0.1466, 0.7502], ["Hf", 0.2833, 0.269, 0.8588], ["O", 0.322, 0.6406, 0.6545], ["O", 0.208, 0.1827, 0.7079], ["O", 0.6629, 0.1704, 0.9236], ["Al", 0.154, 0.4923, 0.6771], ["O", 0.6221, 0.1523, 0.7049], ["O", 0.0084, 0.1368, 0.7424], ["O", 0.8945, 0.4928, 0.7823], ["Hf", 0.4457, 0.1451, 0.6874], ["Al", 0.7997, 0.8442, 0.723], ["O", 0.4247, 0.6362, 0.8533], ["O", 0.9128, 0.3583, 0.8413], ["Hf", 0.701, 0.5095, 0.6857], ["O", 0.0845, 0.5993, 0.8639], ["Al", 0.9076, 0.4545, 0.8735], ["O", 0.4289, 0.7834, 0.7611], ["O", 0.3297, 0.6576, 0.9633], ["O", 0.4951, 0.833, 0.7023], ["O", 0.6705, 0.1426, 0.7889], ["Al", 0.8267, 0.3292, 0.9431], ["O", 0.3344, 0.8015, 0.8686], ["O", 0.5093, 0.3526, 0.7047], ["O", 0.3165, 0.3438, 0.8138], ["Al", 0.2208, 0.979, 0.8097], ["O", 0.1699, 0.3366, 0.9631], ["O", 0.3294, 0.3279, 0.7539], ["O", 0.51, 0.5072, 0.9613], ["Hf", 0.9911, 0.4973, 0.7349], ["O", 0.8444, 0.6817, 0.6557], ["O", 0.734, 0.7822, 0.8605], ["O", 0.6627, 0.6722, 0.7072], ["O", 0.4857, 0.5839, 0.7909], ["Al", 0.0024, 0.8462, 0.6728], ["O", 0.1471, 0.8404, 0.6554], ["O", 0.162, 0.8216, 0.9632], ["O", 0.3609, 0.1759, 0.9625], ["O", 0.8439, 0.2897, 0.7493], ["O", 0.5785, 0.8636, 0.8128], ["Al", 0.5516, 0.0157, 0.8144], ["Al", 0.7266, 0.3223, 0.7762], ["O", 0.3394, 0.0055, 0.9059], ["Al", 0.3386, 0.5225, 0.8209], ["O", 0.1564, 0.7023, 0.7592], ["Al", 0.005, 0.2603, 0.8379], ["Hf", 0.679, 0.5726, 0.8725], ["O", 0.8314, 0.1734, 0.9626], ["O", 0.9619, 0.1913, 0.8014], ["O", 0.8095, 0.0028, 0.7056], ["Hf", 0.8417, 0.114, 0.7675], ["Hf", 0.681, 0.9935, 0.9337], ["O", 0.5736, 0.3892, 0.9127], ["Al", 0.8958, 0.9527, 0.8747], ["Al", 0.2938, 0.7592, 0.7872], ["O", 0.1859, 0.4074, 0.8508], ["Hf", 0.3125, 0.8019, 0.7241], ["O", 0.4948, 0.4121, 0.8579], ["Al", 0.5706, 0.7688, 0.7799], ["Al", 0.4508, 0.3979, 0.7848], ["O", 0.8457, 0.5209, 0.7144], ["Hf", 0.1916, 0.8709, 0.873], ["Hf", 0.3153, 0.4566, 0.9345], ["O", 0.0001, 0.0012, 0.6557], ["O", 0.3174, 0.9806, 0.7133], ["O", 0.4961, 0.0173, 0.6543], ["O", 0.5297, 0.5234, 0.6544], ["O", 0.9601, 0.8594, 0.7098], ["O", 0.1616, 0.626, 0.7047], ["O", 0.6633, 0.3494, 0.6557], ["O", 0.9722, 0.4698, 0.9645], ["O", 0.8283, 0.5447, 0.852], ["Hf", 0.4836, 0.1825, 0.928], ["O", 0.2193, 0.6014, 0.8098], ["O", 0.4793, 0.9746, 0.9612], ["Hf", 0.3073, 0.7878, 0.9314], ["O", 0.6735, 0.8489, 0.9634], ["O", 0.8373, 0.1559, 0.6556], ["O", 0.8284, 0.6497, 0.9652], ["O", 0.5881, 0.3596, 0.7807], ["Hf", 0.5653, 0.8565, 0.8657], ["Hf", 0.4985, 0.6656, 0.6811], ["O", 0.3323, 0.5016, 0.7022], ["O", 0.6465, 0.8383, 0.6537], ["O", 0.1, 0.7997, 0.825], ["O", 0.013, 0.9006, 0.892], ["O", 0.3643, 0.9378, 0.8026], ["O", 0.9949, 0.9614, 0.9611], ["O", 0.7362, 0.8714, 0.7594], ["O", 0.1503, 0.3297, 0.6563], ["O", 0.2575, 0.0663, 0.8463], ["O", 0.0167, 0.1223, 0.8575], ["Al", 0.2515, 0.5998, 0.8698], ["O", 0.5046, 0.8455, 0.9115], ["Hf", 0.0076, 0.5819, 0.8196], ["Hf", 0.6592, 0.0231, 0.6817], ["Hf", 0.0168, 0.1673, 0.692], ["O", 0.1799, 0.041, 0.7782], ["O", 0.8736, 0.4203, 0.9096], ["O", 0.0173, 0.4979, 0.6545], ["O", 0.2629, 0.5819, 0.9096], ["Al", 0.3541, 0.3606, 0.715], ["Al", 0.6741, 0.5155, 0.9421], ["O", 0.0335, 0.3556, 0.7055], ["O", 0.282, 0.3172, 0.903], ["O", 0.1167, 0.7472, 0.9115]]}, "definitions": "The barrier for holes is the channel's valence edge less the insulator's, and that for electrons is the insulator's conduction edge less the channel's. By our own rule, the glass's valence edge passes over one filled level for every 20 anions, which in oxides usually puts it 0.2 to 0.7 eV under the highest, and with nitrogen can put it further. Its conduction edge passes over up to as many empty levels that are spread over fewer than ten atoms.", "run_times": ["r²SCAN and HSE06 on the channel's crystal (8 atoms): 8 s on 16 vCPUs (Intel Xeon).", "melt, quench and vibrations of the glass with PET-MAD, 6 runs (110 atoms): 1,183 to 3,055 s each on 4 vCPUs (AMD EPYC, Intel Xeon).", "r²SCAN relaxation of the glass in the DFT code, 6 runs (110 atoms): 103 to 421 s each on 16 vCPUs (AMD EPYC, Intel Xeon).", "levels of the glass in the DFT code, once with HSE06 and twice with dielectric-dependent PBE0, 6 runs (110 atoms): 289 to 497 s each on 16 vCPUs (AMD EPYC).", "melt and quench of the insulator on the channel with PET-MAD, 10 runs (279 atoms): 923 to 3,108 s each on 16 vCPUs (AMD EPYC, Intel Xeon).", "r²SCAN relaxation of the stack in the DFT code, 10 runs (375 atoms): 205 to 587 s each on 16 vCPUs (AMD EPYC, Intel Xeon)."]}